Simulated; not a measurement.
{"series": "Ru(cyclo[CCHCHCHCH])(C2H5)(CO)2* → Ru(C2H5)(CO)2* + cyclo[CCHCHCHCH]*, on the clean faces of conductors", "what_changes": "the face", "about": "These values are gathered from the members' own records, and the series may have further members that aren't given here. A pair of members is compared in the methods that have both. The methods disagree on it if two put it in opposite orders, each by more than any stated margin, and it's otherwise too close to tell if one is within that margin. Signs are counted likewise. A percentage is null where the mean size is within the margin. Agreement between methods doesn't show that they're right.", "quantities": [{"quantity": "the reaction's energy, in eV", "methods_and_checks": ["Plane-wave PAW DFT. rev-vdW-DF2 made the structures and vibrations, from starts that learned potentials proposed, and r²SCAN+rVV10, optB88-vdW and RPBE are single points on those structures. optB88-vdW is close kin to rev-vdW-DF2, so their agreement shows little, and RPBE has no dispersion, so it binds large fragments too weakly. A star marks what is adsorbed. Each fragment is alone in its cell on a clean face, where a film that grows is crowded and rough. Energies are electronic, with no zero-point energy unless they say so. Against 9 binding energies of H, O and small molecules on Ru, Rh and Ir, derived from measurements, the mean absolute error was 0.33 eV (29% of the mean size) in rev-vdW-DF2, 0.49 (43%) in r²SCAN+rVV10, 0.33 (29%) in optB88-vdW and 0.29 (25%) in RPBE. In rev-vdW-DF2, all of them were too strong. RPBE's error is mostly that of NH₃ and two alkanes, which it binds too weakly or not at all. In rev-vdW-DF2, 7 differences between them of over 0.2 eV (0.61 on average) were 25% off, and 100% had the right sign. So rev-vdW-DF2 missed our pass mark (0.2 eV and 25%, with differences under 50% off and 85% right in sign). Trends between faces are barely tested. No measured case had a halogen, a precursor or a large ligand, or was on Mo or a compound. In all 26 whole reactions that were checked against tabulated enthalpies (of metal halides, carbonyls and RuO₄), all four methods put the way from the gaseous precursor to the film too far uphill, by a mean 1.6 to 1.9 eV a molecule (47% to 57% of the mean size). Their spread doesn't show this error, and how it's shared among the steps is unknown."], "members": [{"member": "Ru(0001)", "note": "Ru(cyclo[CCHCHCHCH])(C2H5)(CO)2* has a ligand that touches its Ru only by another atom than the usual C, which is 2.70 Å away. Ru(cyclo[CCHCHCHCH])(C2H5)(CO)2* has a ring that lies on the slab, and holds its Ru by only one carbon, so it's well on the way to splitting.", "rev-vdW-DF2": 0.67, "r²SCAN+rVV10": 0.71, "optB88-vdW": 0.59, "RPBE": 0.23}, {"member": "Ru(10-11)", "note": "Ru(cyclo[CCHCHCHCH])(C2H5)(CO)2* has a ligand that touches its Ru only by another atom than the usual C, which is 2.76 Å away. Ru(cyclo[CCHCHCHCH])(C2H5)(CO)2* has a ring that lies on the slab, and holds its Ru by only one carbon, so it's well on the way to splitting.", "rev-vdW-DF2": 0.03, "r²SCAN+rVV10": -0.05, "optB88-vdW": 0.13, "RPBE": 0.0}, {"member": "Ru(10-15)", "note": "Ru(cyclo[CCHCHCHCH])(C2H5)(CO)2* has a ring that lies on the slab, and holds its Ru by only one carbon, so it's well on the way to splitting.", "rev-vdW-DF2": -0.71, "r²SCAN+rVV10": -0.8, "optB88-vdW": -0.72, "RPBE": -0.95}], "agreement": {"margin": 0.05, "all methods but RPBE": {"on_each_member's_sign": {"agree": 2, "disagree": 0, "too_close_to_tell": 1}, "on_each_pair's_order": {"agree": 3, "disagree": 0}}, "all methods": {"on_each_member's_sign": {"agree": 2, "disagree": 0, "too_close_to_tell": 1}, "on_each_pair's_order": {"agree": 3, "disagree": 0}}, "r²SCAN+rVV10 against rev-vdW-DF2": {"on_each_member's_sign": {"agree": 2, "disagree": 0, "too_close_to_tell": 1}, "on_each_pair's_order": {"agree": 3, "disagree": 0}, "mean_difference": -0.0433, "mean_absolute_difference_as_percent_of_the_mean_size": 14.9, "mean_absolute_difference_in_changes_between_members_as_percent_of_their_mean_size": 9.4}, "optB88-vdW against rev-vdW-DF2": {"on_each_member's_sign": {"agree": 2, "disagree": 0, "too_close_to_tell": 1}, "on_each_pair's_order": {"agree": 3, "disagree": 0}, "mean_difference": 0.00333, "mean_absolute_difference_as_percent_of_the_mean_size": 13.5, "mean_absolute_difference_in_changes_between_members_as_percent_of_their_mean_size": 13.0}, "RPBE against rev-vdW-DF2": {"on_each_member's_sign": {"agree": 2, "disagree": 0, "too_close_to_tell": 1}, "on_each_pair's_order": {"agree": 3, "disagree": 0}, "mean_difference": -0.237, "mean_absolute_difference_as_percent_of_the_mean_size": 50.4, "mean_absolute_difference_in_changes_between_members_as_percent_of_their_mean_size": 29.7}}}, {"quantity": "the barrier, as the rise from the reactants to the highest of them, the top and the products, in eV", "methods_and_checks": ["Plane-wave PAW DFT. rev-vdW-DF2 made the structures and vibrations, from starts that learned potentials proposed, and r²SCAN+rVV10, optB88-vdW and RPBE are single points on those structures. optB88-vdW is close kin to rev-vdW-DF2, so their agreement shows little, and RPBE has no dispersion, so it binds large fragments too weakly. A star marks what is adsorbed. Each fragment is alone in its cell on a clean face, where a film that grows is crowded and rough. Energies are electronic, with no zero-point energy unless they say so. Against 15 barriers of small molecules on Ru, Rh, Ir and NiAl, derived from measurements (three are those of functionals that match molecular beams, one of them RPBE), the mean absolute error was 0.41 eV (46% of the mean size) in rev-vdW-DF2, 0.50 (55%) in r²SCAN+rVV10, 0.35 (39%) in optB88-vdW and 0.16 (18%) in RPBE. On average rev-vdW-DF2 put the 7 from the gas 0.56 eV (77%) too low, the 5 splittings on the surface 0.29 eV (31%) too low and the 3 recombinations 0.28 eV (22%) too high. In rev-vdW-DF2, 29 differences between them of over 0.2 eV (0.87 on average) were 58% off, and 86% had the right sign. So rev-vdW-DF2 missed our pass mark (0.2 eV and 25%, with differences under 50% off and 85% right in sign). RPBE met it. Trends between faces are barely tested. No measured case had a halogen, a precursor or a large ligand, or was on Mo or a silicide. In all 26 whole reactions that were checked against tabulated enthalpies (of metal halides, carbonyls and RuO₄), all four methods put the way from the gaseous precursor to the film too far uphill, by a mean 1.6 to 1.9 eV a molecule (47% to 57% of the mean size). Their spread doesn't show this error, and how it's shared among the steps is unknown."], "members": [{"member": "Ru(0001)", "note": "Ru(cyclo[CCHCHCHCH])(C2H5)(CO)2* has a ligand that touches its Ru only by another atom than the usual C, which is 2.70 Å away. Ru(cyclo[CCHCHCHCH])(C2H5)(CO)2* has a ring that lies on the slab, and holds its Ru by only one carbon, so it's well on the way to splitting.", "rev-vdW-DF2": 1.14, "r²SCAN+rVV10": 1.18, "optB88-vdW": 1.17, "RPBE": 1.13}, {"member": "Ru(10-11)", "note": "Ru(cyclo[CCHCHCHCH])(C2H5)(CO)2* has a ligand that touches its Ru only by another atom than the usual C, which is 2.76 Å away. Ru(cyclo[CCHCHCHCH])(C2H5)(CO)2* has a ring that lies on the slab, and holds its Ru by only one carbon, so it's well on the way to splitting.", "rev-vdW-DF2": 0.88, "r²SCAN+rVV10": 0.95, "optB88-vdW": 0.83, "RPBE": 0.63}, {"member": "Ru(10-15)", "note": "Ru(cyclo[CCHCHCHCH])(C2H5)(CO)2* has a ring that lies on the slab, and holds its Ru by only one carbon, so it's well on the way to splitting.", "rev-vdW-DF2": 0.73, "r²SCAN+rVV10": 0.82, "optB88-vdW": 0.53, "RPBE": 0.0}], "agreement": {"margin": 0.05, "all methods but RPBE": {"on_each_member's_sign": {"agree": 3, "disagree": 0}, "on_each_pair's_order": {"agree": 3, "disagree": 0}}, "all methods": {"on_each_member's_sign": {"agree": 2, "disagree": 0, "too_close_to_tell": 1}, "on_each_pair's_order": {"agree": 3, "disagree": 0}}, "r²SCAN+rVV10 against rev-vdW-DF2": {"on_each_member's_sign": {"agree": 3, "disagree": 0}, "on_each_pair's_order": {"agree": 3, "disagree": 0}, "mean_difference": 0.0667, "mean_absolute_difference_as_percent_of_the_mean_size": 7.3, "mean_absolute_difference_in_changes_between_members_as_percent_of_their_mean_size": 12.2}, "optB88-vdW against rev-vdW-DF2": {"on_each_member's_sign": {"agree": 3, "disagree": 0}, "on_each_pair's_order": {"agree": 3, "disagree": 0}, "mean_difference": -0.0733, "mean_absolute_difference_as_percent_of_the_mean_size": 10.2, "mean_absolute_difference_in_changes_between_members_as_percent_of_their_mean_size": 56.1}, "RPBE against rev-vdW-DF2": {"on_each_member's_sign": {"agree": 2, "disagree": 0, "too_close_to_tell": 1}, "on_each_pair's_order": {"agree": 3, "disagree": 0}, "mean_difference": -0.33, "mean_absolute_difference_as_percent_of_the_mean_size": 36.0, "mean_absolute_difference_in_changes_between_members_as_percent_of_their_mean_size": 175.6}}}]}